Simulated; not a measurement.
{"formula": "MoRhCu", "space_group": "Imm2", "property": "Bader charges", "method": {"name": "r²SCAN, with Bader's analysis of the density", "program": "our DFT code", "known_error": "In our tests on over 100 crystals, our DFT code's and VASP's mean charges of an element differed by 0.01 e in the median, and by about 0.3 e at most, in perchlorates, where our DFT code's match a calculation with all the electrons."}, "notes": ["A Bader charge is not an oxidation state: in a salt it's usually smaller, and in an alloy it also counts how the atoms share the space.", "Our own script averages the atoms' charges, and gives any maximum of the density on a bond between two like atoms of a non-metal or metalloid to those atoms.", "Electrons between the atoms, as in an electride, count as an atom's unless the density has a maximum there."], "values": {"mean_charges_e": {"Mo": 0.73, "Rh": -0.61, "Cu": -0.11}, "mean_basin_volumes_Å3": {"Mo": 13.6, "Rh": 15.6, "Cu": 11.5}}, "structure": {"cell": {"a": 2.723, "b": 3.775, "c": 7.924}, "sites": [["Mo", "2a", 0, 0, 0], ["Rh", "2a", 0, 0, 0.3308], ["Cu", "2a", 0, 0, 0.6664]], "relaxed_in": "r²SCAN", "starting_structure": "a calculated one from the Alexandria database"}, "ground_state": {"method": "r²SCAN", "program": "our DFT code", "energy_above_hull_meV_per_atom": 82, "magnetic_order": "none"}, "run_times": {"this_property": ["Our DFT code, r²SCAN single point with Bader charges (3 atoms, 5,488 k-points): 37 s on 4 vCPUs (AMD EPYC)."]}}